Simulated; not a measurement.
{"formula": "CsZn2HP2O8", "space_group": "Cmce", "property": "orbital make-up of the electronic states", "method": {"name": "r²SCAN, with Löwdin's projections of the states", "program": "our DFT code", "known_error": "In our tests on 61 crystals, our DFT code and VASP agreed within 0.05 eV on a centre and 1 point on a share nine times in ten, but another choice of orbitals often changes a share by 10 to 60% of itself, and typically moves a centre by 0.1 eV, or by 0.3 for an early metal's d and 0.7 for a metal's p."}, "notes": ["Our DFT code projects the states on free atoms' orbitals, made orthogonal by Löwdin's method, and our own script averages over energy, so counts and shares are approximate.", "A shell's centre is the mean energy of the middle 80% of its filled states, over all its element's atoms, and its marks are the means around their 10% and 90% points. Its count includes its share of the bonds, so a formally empty shell has one too.", "What a shell has below the lowest energy that is counted, as in the 2s bands of N, O and F, is left out, so its count can be short.", "In our tests against measurement (in arXiv:1505.05245 and arXiv:2007.11150), r²SCAN put the d states of Zn and Cd 1.6 to 3.2 eV too high.", "Energies are from the valence-band top, and states are counted down to −12 eV, or −17 for Cs 5p and Zn 3d. A shell may have gaps between its marks, so its centre is a mean and needn't be a level. Weight in a distant band can pull a mark far out, and the centre too.", "The shares of the highest filled and the lowest empty state are means over any states that are degenerate with them. Those within 0.3 eV can differ, since a flatter band nearby can outweigh that state.", "The empty d shell of Cs isn't projected on, so the other atoms' shares take in part of that weight.", "These states are calculated without spin–orbit coupling, which would split Cs 5p.", "The remaining notes are on the crystal's structure and ground state.", "The gap in r²SCAN is typically 20 to 30% too narrow, by our tests."], "caution": "Some of these results are doubtful; see the notes after them.", "values": {"filled_shells": {"Cs 5p": {"electrons_per_atom": 6.0, "centre_eV": -5.67, "lower_mark_eV": -5.9, "upper_mark_eV": -4.8}, "Zn 3d": {"electrons_per_atom": 9.9, "centre_eV": -3.93, "lower_mark_eV": -5.5, "upper_mark_eV": -1.9}, "H 1s": {"electrons_per_atom": 0.4, "centre_eV": -7.37, "lower_mark_eV": -8.7, "upper_mark_eV": -4.8}, "P 3p": {"electrons_per_atom": 1.1, "centre_eV": -4.99, "lower_mark_eV": -6.5, "upper_mark_eV": -2.3}, "O 2p": {"electrons_per_atom": 5.1, "centre_eV": -2.83, "lower_mark_eV": -6.6, "upper_mark_eV": -0.4}}, "shares_within_0.3_eV_of_the_valence_band_top_percent": {"O 2p": 89, "Zn 3d": 10, "the rest": 1}, "shares_within_0.3_eV_of_the_conduction_band_bottom_percent": {"O 2p": 5, "the rest": 94}, "shares_of_the_highest_filled_state_percent": {"O 2p": 87, "Zn 3d": 12, "the rest": 1}, "shares_of_the_lowest_empty_state_percent": {"O 2p": 4, "the rest": 96}}, "structure": {"cell": {"a": 6.572, "b": 15.94, "c": 7.806}, "sites": [["Cs", "4a", 0, 0, 0], ["Zn", "8e", 0.25, 0.2325, 0.25], ["H", "4b", 0.5, 0, 0], ["P", "8f", 0, 0.1426, 0.5416], ["O", "8f", 0, 0.0522, 0.611], ["O", "8f", 0, 0.203, 0.7016], ["O", "16g", 0.1946, 0.1585, 0.4397]], "relaxed_in": "r²SCAN", "starting_structure": "a calculated one from the Materials Project"}, "ground_state": {"method": "r²SCAN", "program": "our DFT code", "energy_above_hull_meV_per_atom": 0, "magnetic_order": "none"}, "notes_on_the_results": {"notes": ["The highest energy at which Cs 5p holds most of the states is −5.47 eV, and the next band begins 0.30 eV above that.", "The rest of the states lies in shells that aren't named, such as most elements' outer s, or in no orbital, as between the atoms. At the conduction-band bottom it is so large that the named shells are a poor description. Most metals' empty p shells aren't projected on, so their neighbours' counts and shares take in part of that weight."]}, "run_times": {"this_property": ["Our DFT code, r²SCAN single point with density of states (28 atoms, 4×4×4 k-mesh, 567-point k-mesh for the density of states): 44 s on 16 vCPUs (AMD EPYC)."]}}